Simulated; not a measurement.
{"formula": "CsNaCeCl6", "space_group": "P-31c", "property": "refractive index and optical absorption", "method": {"name": "r²SCAN+rVV10 by independent particles, moved to HSE06's gap, without excitons, local fields, phonons or spin–orbit coupling", "program": "dft", "known_error": "In our tests on 54 crystals with direct gaps over 1.2 eV, it missed the refractive index measured below the gap by 3% on average, while Abbe numbers were about a quarter too high, and absorption near the edge was often only half the measured."}, "notes": ["r²SCAN+rVV10 misplaces the f levels of Ce, so the transitions from or to them are unreliable.", "The onsets share the error of HSE06's gap. In our three tests on gaps that end in an empty f level, HSE06 without spin–orbit coupling lay 0 to 1.1 eV above the measured optical gap.", "Coordinates of k are in the reciprocal axes of the conventional cell.", "The remaining notes are on the crystal's structure and ground state.", "The gap of a halide in r²SCAN+rVV10 is typically 25 to 35% too narrow, by our tests."], "caution": "Some of these results are doubtful; see the notes after them.", "values": {"refractive_index_at_long_wavelengths": 1.66, "electronic_permittivity": 2.77, "refractive_index_at_589_nm": 1.72, "refractive_index_at_589_nm_by_polarisation": {"across c": 1.72, "along c": 1.71}, "birefringence_at_long_wavelengths": 0.003, "birefringence_at_589_nm": 0.005, "abbe_number": 14, "onset_of_direct_absorption_at_1_per_μm_eV": 3.49, "onset_above_band_gap_eV": 0.15, "onset_of_direct_absorption_at_10_per_μm_eV": 3.53, "direct_absorption_at_589_nm_per_μm": 0, "efficiency_of_an_ideal_solar_cell_0.5_μm_thick_by_direct_absorption_percent": 1.3}, "structure": {"cell": {"a": 7.056, "c": 14.892}, "sites": [["Cs", "2b", 0, 0, 0], ["Na", "2c", "1/3", "2/3", 0.25], ["Ce", "2d", "2/3", "1/3", 0.25], ["Cl", "12i", 0.0148, 0.3809, 0.6474]], "relaxed_in": "r²SCAN+rVV10", "starting_structure": "a calculated one from the Alexandria database"}, "ground_state": {"method": "r²SCAN+rVV10", "program": "dft", "energy_above_hull_meV_per_atom": 44, "magnetic_order": "none"}, "notes_on_the_results": {"notes": ["Every transition is moved up by 1.36 eV, which makes the least direct gap 3.34 eV, as in HSE06. That is also its band gap.", "The transition across r²SCAN+rVV10's least direct gap, at a point near k = (0.18, 0.18, 0.44), is forbidden or nearly so: its Kane energy 2|p|²/m is under 0.01 eV. No transition at that point up to 3.0 eV higher has a mean Kane energy of 1 eV.", "The polarisations' onsets lie close together: their spread, from where one reaches 1 per μm to where all do, is 0.01 eV.", "Up to 10 eV, the mean ε₂, smoothed by 0.1 eV, has peaks of 2.1 at 3.7 eV, 2.8 at 5.3 eV and 4.6 at 7.9 eV.", "Spin–orbit coupling, which is left out, narrows the band gap by 0.09 eV, and may move the onsets by as much."]}, "run_times": {"this_property": ["HSE06 single point with band energies (18 atoms, 32 k-points, bands at 1 k-point): 93 s on 32 vCPUs (Intel Xeon).", "r²SCAN+rVV10 single point with independent-particle optics (18 atoms, 32 k-points, 205 bands, k·p interpolation between the k-points): 63 s on 4 vCPUs (Intel Xeon).", "r²SCAN+rVV10 single point with independent-particle optics (18 atoms, 32 k-points, 1 k-point for the optics, 61 empty bands): 63 s on 4 vCPUs (Intel Xeon).", "Together these used 58 vCPU-minutes."]}}